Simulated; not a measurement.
{"formula": "CaLa2Cu2O6", "space_group": "I4/mmm", "property": "shifts of the vibrations at Γ with pressure", "method": {"name": "harmonic modes at Γ, from force constants by displacements in r²SCAN, in cells with 2% less and more volume, with the shape and atoms relaxed, in the same magnetic order", "program": "The DFT code, with our own scripts for the modes and their slopes", "known_error": "We haven't tested a magnet's slopes against measurement, but in 14 insulators without moments, half of 62 measured slopes, all under 10 cm⁻¹ per GPa, were met within 0.4."}, "notes": ["A Grüneisen parameter is −d ln ν/d ln V, and a slope is that times the frequency over the bulk modulus, both at zero pressure and 0 K.", "In our tests, two codes' Grüneisen parameters differed by up to 0.15 for lines above 170 cm⁻¹, and mostly by up to 0.4 for those from 90 to 150, and none under 90 was compared. For a line near 90 cm⁻¹ that pressure softens fast, they were −5.9 and −4.4.", "Polar modes are taken at their transverse frequencies.", "The magnetic order lowers the symmetry, and so splits some lines. Their means are given.", "Wavevectors q are in the reciprocal axes of the conventional cell.", "The remaining notes are on the crystal's structure and ground state.", "r²SCAN can choose the wrong magnetic order, or give one to a crystal that really has none."], "caution": "Some of these results are doubtful; see the notes after them.", "structure": {"cell": {"a": 3.81, "c": 19.348}, "sites": [["Ca", "2a", 0, 0, 0], ["La", "4e", 0, 0, 0.1748], ["Cu", "4e", 0, 0, 0.4195], ["O", "4e", 0, 0, 0.2952], ["O", "8g", 0, 0.5, 0.0819]], "relaxed_in": "r²SCAN", "starting_structure": "a calculated one from the Open Quantum Materials Database"}, "values": {"highest_mode_slope_cm-1_per_GPa": 7.7, "highest_mode_gruneisen_parameter": 1.72, "least_gruneisen_parameter_of_modes_from_50_cm-1": 0.86, "modes": [{"frequency_cm-1": 59, "symmetry": "Eg", "allowed_in": "Raman", "gruneisen_parameter": 7.8, "slope_cm-1_per_GPa": 3.2, "kinetic_energy_and_motion": "La 84%"}, {"frequency_cm-1": 90, "symmetry": "Eu", "allowed_in": "infrared", "gruneisen_parameter": 8.8, "slope_cm-1_per_GPa": 5.4, "kinetic_energy_and_motion": "O 61%, La 30%"}, {"frequency_cm-1": 125, "symmetry": "Eu", "allowed_in": "infrared", "gruneisen_parameter": 2.1, "slope_cm-1_per_GPa": 1.8, "kinetic_energy_and_motion": "O 42%, Ca 24%, Cu 18%"}, {"frequency_cm-1": 127, "symmetry": "A1g", "allowed_in": "Raman", "gruneisen_parameter": 1.3, "slope_cm-1_per_GPa": 1.1, "kinetic_energy_and_motion": "Cu 96%"}, {"frequency_cm-1": 137, "symmetry": "Eg", "allowed_in": "Raman", "gruneisen_parameter": 2.2, "slope_cm-1_per_GPa": 2.1, "kinetic_energy_and_motion": "Cu 57%, O 35%"}, {"frequency_cm-1": 142, "symmetry": "A2u", "allowed_in": "infrared", "gruneisen_parameter": 1.5, "slope_cm-1_per_GPa": 1.4, "kinetic_energy_and_motion": "Cu 66%, La 31%"}, {"frequency_cm-1": 197, "symmetry": "B2u", "allowed_in": "neither Raman nor infrared", "gruneisen_parameter": 3.11, "slope_cm-1_per_GPa": 4.2, "kinetic_energy_and_motion": "O 100%"}, {"frequency_cm-1": 201, "symmetry": "A1g", "allowed_in": "Raman", "gruneisen_parameter": 1.13, "slope_cm-1_per_GPa": 1.6, "kinetic_energy_and_motion": "La 93%"}, {"frequency_cm-1": 207, "symmetry": "Eu", "allowed_in": "infrared", "gruneisen_parameter": 2.45, "slope_cm-1_per_GPa": 3.5, "kinetic_energy_and_motion": "Ca 64%, Cu 26%"}, {"frequency_cm-1": 225, "symmetry": "Eg", "allowed_in": "Raman", "gruneisen_parameter": 0.88, "slope_cm-1_per_GPa": 1.4, "kinetic_energy_and_motion": "O 85%"}, {"frequency_cm-1": 251, "symmetry": "A2u", "allowed_in": "infrared", "gruneisen_parameter": 2.94, "slope_cm-1_per_GPa": 5.1, "kinetic_energy_and_motion": "O 69%, Ca 24%"}, {"frequency_cm-1": 277, "symmetry": "B1g", "allowed_in": "Raman", "gruneisen_parameter": 2.37, "slope_cm-1_per_GPa": 4.5, "kinetic_energy_and_motion": "O 100%"}, {"frequency_cm-1": 278, "symmetry": "A2u", "allowed_in": "infrared", "gruneisen_parameter": 0.91, "slope_cm-1_per_GPa": 1.7, "kinetic_energy_and_motion": "Ca 62%, O 21%"}, {"frequency_cm-1": 347, "symmetry": "Eu", "allowed_in": "infrared", "gruneisen_parameter": 1.58, "slope_cm-1_per_GPa": 3.7, "kinetic_energy_and_motion": "O 85%"}, {"frequency_cm-1": 354, "symmetry": "Eg", "allowed_in": "Raman", "gruneisen_parameter": 1.57, "slope_cm-1_per_GPa": 3.8, "kinetic_energy_and_motion": "O 86%"}, {"frequency_cm-1": 400, "symmetry": "A1g", "allowed_in": "Raman", "gruneisen_parameter": 1.28, "slope_cm-1_per_GPa": 3.5, "kinetic_energy_and_motion": "O 99%"}, {"frequency_cm-1": 433, "symmetry": "A1g", "allowed_in": "Raman", "gruneisen_parameter": 1.07, "slope_cm-1_per_GPa": 3.2, "kinetic_energy_and_motion": "O 92%"}, {"frequency_cm-1": 511, "symmetry": "A2u", "allowed_in": "infrared", "gruneisen_parameter": 0.86, "slope_cm-1_per_GPa": 3.0, "kinetic_energy_and_motion": "O 89%"}, {"frequency_cm-1": 648, "symmetry": "Eg", "allowed_in": "Raman", "gruneisen_parameter": 1.72, "slope_cm-1_per_GPa": 7.6, "kinetic_energy_and_motion": "O 86%; stretches Cu–O"}, {"frequency_cm-1": 651, "symmetry": "Eu", "allowed_in": "infrared", "gruneisen_parameter": 1.72, "slope_cm-1_per_GPa": 7.7, "kinetic_energy_and_motion": "O 86%; stretches Cu–O"}], "bulk_modulus_GPa": 146, "percent_change_of_axes_for_1_percent_of_volume": {"a": 0.29, "c": 0.42}}, "ground_state": {"method": "r²SCAN", "program": "dft", "energy_above_hull_meV_per_atom": 9, "magnetic_order": "antiferromagnetic"}, "notes_on_the_results": {"notes": ["Its harmonic spectrum, by frozen waves, has a mode of 70i cm⁻¹ at q = (1/2, 1/2, 0), so the crystal may distort at 0 K, and all of this is for the undistorted structure.", "The remaining notes are on the crystal's structure and ground state.", "Without a U, the gap in r²SCAN of a compound with moments on an open d shell can be several times too narrow."]}, "run_times": {"this_property": ["r²SCAN relaxation in a fixed cell, 6 runs (22 atoms, 128 k-points, spin-polarised): from 17 s (1 step) to 3.7 min (5 steps) on 16 vCPUs, summing to 6.1 min.", "r²SCAN finite-difference Γ-point phonons with their ground state, 4 runs (22 atoms, spin-polarised): from 10 min (120 k-points) to 27 min (336 k-points) on 16 vCPUs, summing to 67 min.", "Together these used 20 vCPU-hours."]}}